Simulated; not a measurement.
{"material": "amorphous SiO₂/largely crystalline HfO₂ with an oxide layer of 75% Tm and 25% Po", "family": "dipole layers between amorphous silica and largely crystalline hafnia", "design": {"dopant": "Po", "codopant": "Tm", "share": 75}, "added_cations_1e14_per_cm2": {"Po": 1.81, "Tm": 5.44}, "method": "Learned potentials made this structure. NEP89 quenched the two films, and PET-MAD relaxed them, and then, with every mass set to 25 u, melted the middle of the stack at 5000 K, held it at 3200 K for 4.5 ps, cooled it to 1400 K in 9 ps and then to 100 K, and relaxed it. r²SCAN in our DFT code at 500 eV (PAW, Γ point, dipole correction) then relaxed it for up to 12 steps, towards 0.12 eV/Å. Atoms tagged 0 stayed where the potentials put them, and those tagged 2 moved as one body. The undoped stacks' and crystalline oxides' values were calculated beforehand in our DFT code, with the same PAW files. A threshold shift is the vacuum step of a blank, which is the same stack with a layer of HfO₂, less this stack's. The learned potential is poor for open 4f shells, so it melted Lu in place of Tm, and only the DFT relaxation tells the two apart. There Tm is trivalent, with its 4f electrons held in the core, so their levels are left out of the gap.", "check_against_measurements": "This method missed its check: for six elements, differences between mean shifts were 0.32 V off, where 0.25 was allowed and predicting no change gives 0.44. That supports a large change's direction, and not its size. The other quantities are unchecked. No measured shift was compared for Po. No measured shift was compared for Tm.", "limits": "There is no silicon channel, gate metal or fixed charge, and the layer was put at the interface by hand. The potentials have no explicit long-range electrostatics. PET-MAD's energies favour large dipoles more than r²SCAN's do, so it probably exaggerates differences between layers. The slab's free faces can set its gap. The melt's height is fixed by an assumed volume for each oxide, which the added thickness mostly repeats.", "note": "This is one small glass. Its step scatters from glass to glass by 0.6 to 1.2 V, depending on the layer, so only the mean of many is a prediction. A state's shares are as our DFT code divides it among the atoms, and another division would give other shares.", "caution": "Some of these results are doubtful; see the notes after them.", "zero_of_the_shifts": "The blank only adds HfO₂ to HfO₂, which should shift nothing, yet its vacuum step lies 0.26 ± 0.05 V from that of the stack with no layer, for an unknown cause. So the zero of these shifts is unsure by about that much, and those from the blank were mostly more negative than the measured ones.", "threshold_shift_of_all_cells_V": {"mean": -0.529, "standard_error": 0.073, "cells": 125, "mean_from_the_stack_with_no_layer": -0.262}, "r2SCAN": {"vacuum_step_hafnia_less_silica_eV": -2.003, "slab_gap_eV": 3.675, "highest_filled_state_shares": {"Si": 0.01, "O": 0.95, "Hf": 0.02, "Tm": 0.02, "Po": 0.0}, "lowest_empty_state_shares": {"Si": 0.01, "O": 0.52, "Hf": 0.05, "Tm": 0.03, "Po": 0.39}, "threshold_shift_V": 0.463, "largest_force_left_eV_per_angstrom": 0.055, "dopants": {"Po": {"effective_coordination_number": 4.09, "oxygen_bond_angstrom": 2.103, "share_of_its_oxygens_on_Si": 0.38, "share_of_its_oxygens_on_Hf": 0.5}, "Tm": {"effective_coordination_number": 4.51, "oxygen_bond_angstrom": 2.163, "share_of_its_oxygens_on_Si": 0.73, "share_of_its_oxygens_on_Hf": 0.35}}, "Si_O_Si_bridges": 38, "oxygens_on_one_Si": 20, "O_O_bonds": 0}, "structure_from_the_learned_potentials": {"cell_angstrom": [10.5, 10.5, 30.0], "elements": "Si O Si O O O O Si Si Si O Si Si O O O O O Si O O O Si Si O O Si O O Si Si O Si O O O O O Si O O Si O O O O O Si Si O O O O Si Si O O O O O O Si Si O O O O Si O Si O O O Hf Hf O Hf Hf O Hf Hf O O O O O O O O O Hf Hf Hf O O O O O O O Hf Hf Hf Hf O O O O Hf O O O Hf O O Hf O O O O O Hf O O O O O Hf O O O O Hf O Hf Hf Hf Hf O O O O O Hf O Tm Po Tm O O O O Tm O O O Po O O Tm Tm O Tm O O", "tags": "111110010000110110011101010101100001001110000101001011000001110010111011222111211211211111222111121211121212111112122212112122121112111112111221111111111111111111111", "positions_angstrom": [[7.297, 6.898, 10.227], [5.591, 4.974, 13.672], [1.492, 4.095, 10.938], [2.934, 9.516, 13.182], [5.302, 2.243, 10.48], [4.228, 0.771, 6.344], [3.615, 0.023, 8.698], [10.395, 6.547, 10.493], [8.544, 1.323, 6.46], [1.654, 8.799, 6.964], [7.317, 7.693, 6.441], [6.32, 3.353, 6.496], [6.857, 5.8, 13.003], [7.448, 3.784, 9.813], [10.498, 6.438, 8.885], [6.584, 6.0, 11.426], [8.831, 6.819, 10.749], [3.289, 8.769, 6.795], [4.272, 9.977, 7.313], [6.76, 8.391, 10.536], [0.424, 0.456, 12.688], [8.536, 3.926, 18.063], [1.027, 1.058, 6.175], [5.961, 3.337, 9.46], [3.034, 5.487, 8.361], [2.091, 0.642, 15.099], [7.544, 6.204, 7.084], [0.91, 7.488, 11.257], [8.376, 9.32, 8.324], [2.234, 9.581, 14.619], [5.716, 1.611, 11.91], [3.107, 3.1, 7.47], [0.102, 6.146, 7.305], [7.594, 2.522, 5.911], [7.888, 10.376, 6.044], [8.068, 4.708, 13.201], [9.104, 5.886, 6.776], [1.35, 9.315, 8.506], [9.139, 8.527, 17.278], [9.841, 10.34, 10.15], [0.073, 4.979, 11.136], [2.081, 4.222, 8.005], [1.308, 1.248, 7.781], [0.946, 4.78, 6.998], [2.177, 1.953, 5.397], [10.05, 2.244, 10.945], [8.712, 1.345, 8.104], [7.01, 9.747, 11.41], [7.343, 9.203, 7.044], [6.665, 4.953, 6.503], [4.72, 2.108, 13.105], [1.139, 9.95, 5.917], [5.645, 10.475, 11.949], [3.787, 5.681, 9.802], [8.544, 0.18, 9.228], [5.803, 9.532, 7.436], [6.145, 2.661, 7.974], [0.892, 7.412, 6.656], [7.179, 6.339, 8.662], [7.153, 6.102, 16.308], [1.459, 3.621, 9.387], [0.22, 0.814, 11.114], [2.012, 0.276, 8.892], [4.918, 3.121, 5.659], [2.719, 5.189, 10.998], [10.025, 1.533, 5.815], [1.742, 0.714, 10.431], [7.134, 7.466, 15.445], [5.001, 4.633, 9.606], [3.613, 2.255, 6.17], [4.06, 7.139, 10.389], [7.348, 0.388, 10.25], [2.084, 9.513, 22.754], [9.09, 7.842, 23.884], [0.35, 5.405, 22.276], [0.336, 6.329, 20.339], [9.098, 2.482, 21.622], [3.877, 5.372, 18.39], [9.099, 4.416, 22.782], [7.399, 5.441, 18.202], [5.726, 7.916, 20.234], [7.34, 6.597, 24.012], [5.449, 6.922, 18.524], [7.329, 0.938, 21.43], [5.588, 1.45, 23.459], [7.496, 8.917, 20.33], [3.799, 1.077, 17.556], [5.512, 9.646, 18.807], [9.099, 1.481, 19.566], [3.146, 3.603, 17.748], [3.831, 0.114, 23.291], [7.332, 0.114, 23.303], [5.587, 7.85, 23.878], [3.616, 5.994, 20.321], [3.925, 0.908, 21.488], [0.547, 1.261, 17.645], [0.818, 8.685, 14.566], [3.842, 9.036, 24.594], [2.594, 3.209, 14.895], [9.09, 1.446, 23.475], [0.51, 0.366, 19.469], [3.866, 4.803, 14.812], [3.783, 0.218, 19.566], [3.85, 5.408, 22.275], [8.432, 3.4, 15.488], [2.089, 1.45, 23.457], [3.854, 3.461, 21.257], [2.079, 6.943, 22.078], [9.131, 2.079, 17.13], [2.134, 1.572, 19.829], [0.291, 0.964, 21.478], [5.547, 1.655, 19.661], [2.082, 2.529, 21.681], [5.6, 4.422, 22.772], [5.923, 8.439, 15.769], [0.329, 0.112, 23.302], [5.58, 6.942, 22.072], [3.84, 6.595, 24.015], [8.81, 9.854, 18.134], [0.336, 9.032, 24.603], [2.172, 9.64, 18.985], [7.315, 0.348, 19.378], [7.329, 9.035, 24.603], [2.503, 7.007, 18.228], [2.099, 4.42, 22.773], [0.34, 6.591, 24.021], [7.358, 3.489, 21.226], [7.355, 5.406, 22.274], [0.335, 3.499, 21.228], [10.114, 6.001, 15.372], [1.744, 3.105, 12.144], [5.589, 9.515, 22.742], [5.323, 2.475, 17.662], [0.18, 8.929, 20.24], [2.146, 2.155, 16.668], [9.184, 7.606, 20.198], [5.607, 2.509, 21.665], [2.086, 7.845, 23.883], [5.235, 3.235, 15.811], [7.416, 6.165, 20.271], [5.671, 4.317, 18.478], [9.093, 6.939, 22.076], [9.084, 9.509, 22.757], [2.036, 7.752, 20.076], [9.155, 0.895, 15.512], [4.536, 8.378, 17.201], [10.131, 4.14, 14.67], [2.647, 1.575, 13.171], [8.686, 7.234, 18.209], [2.801, 6.18, 13.853], [2.904, 8.758, 15.869], [0.354, 3.296, 16.378], [9.504, 9.992, 14.051], [8.095, 9.64, 12.574], [8.508, 8.398, 15.766], [7.172, 2.227, 12.393], [1.406, 7.143, 16.046], [3.876, 8.721, 20.517], [7.168, 7.132, 13.845], [6.678, 3.13, 14.281], [2.792, 7.493, 12.081], [7.108, 1.502, 17.575], [8.634, 3.594, 11.366], [3.976, 5.966, 16.402], [0.258, 8.414, 17.185]]}, "structure_after_r2SCAN": {"cell_angstrom": [10.5, 10.5, 30.0], "elements": "Si O Si O O O O Si Si Si O Si Si O O O O O Si O O O Si Si O O Si O O Si Si O Si O O O O O Si O O Si O O O O O Si Si O O O O Si Si O O O O O O Si Si O O O O Si O Si O O O Hf Hf O Hf Hf O Hf Hf O O O O O O O O O Hf Hf Hf O O O O O O O Hf Hf Hf Hf O O O O Hf O O O Hf O O Hf O O O O O Hf O O O O O Hf O O O O Hf O Hf Hf Hf Hf O O O O O Hf O Tm Po Tm O O O O Tm O O O Po O O Tm Tm O Tm O O", "tags": "111110010000110110011101010101100001001110000101001011000001110010111011222111211211211111222111121211121212111112122212112122121112111112111221111111111111111111111", "positions_angstrom": [[7.271, 6.885, 10.207], [5.496, 4.896, 13.553], [1.478, 4.108, 10.926], [2.899, 9.471, 13.086], [5.245, 2.225, 10.421], [4.228, 0.771, 6.344], [3.615, 0.023, 8.698], [10.357, 6.544, 10.483], [8.544, 1.323, 6.46], [1.654, 8.799, 6.964], [7.317, 7.693, 6.441], [6.32, 3.353, 6.496], [6.773, 5.718, 12.914], [7.422, 3.777, 9.779], [10.498, 6.438, 8.885], [6.537, 5.941, 11.343], [8.796, 6.805, 10.762], [3.289, 8.769, 6.795], [4.272, 9.977, 7.313], [6.702, 8.365, 10.496], [0.392, 0.438, 12.651], [8.411, 3.763, 17.939], [1.027, 1.058, 6.175], [5.935, 3.331, 9.441], [3.034, 5.487, 8.361], [1.99, 0.496, 15.011], [7.544, 6.204, 7.084], [0.856, 7.496, 11.25], [8.376, 9.32, 8.324], [2.166, 9.456, 14.506], [5.65, 1.588, 11.844], [3.107, 3.1, 7.47], [0.102, 6.146, 7.305], [7.594, 2.522, 5.911], [7.888, 10.376, 6.044], [7.988, 4.652, 13.165], [9.104, 5.886, 6.776], [1.35, 9.315, 8.506], [9.099, 8.322, 17.124], [9.83, 10.31, 10.145], [0.055, 4.98, 11.122], [2.081, 4.222, 8.005], [1.308, 1.248, 7.781], [0.946, 4.78, 6.998], [2.177, 1.953, 5.397], [10.018, 2.229, 10.914], [8.712, 1.345, 8.104], [6.936, 9.729, 11.346], [7.343, 9.203, 7.044], [6.665, 4.953, 6.503], [4.64, 2.08, 13.03], [1.139, 9.95, 5.917], [5.569, 10.453, 11.876], [3.787, 5.679, 9.784], [8.544, 0.18, 9.228], [5.803, 9.532, 7.436], [6.145, 2.661, 7.974], [0.892, 7.412, 6.656], [7.179, 6.339, 8.662], [7.048, 5.963, 16.117], [1.462, 3.62, 9.385], [0.194, 0.806, 11.082], [2.012, 0.276, 8.892], [4.918, 3.121, 5.659], [2.706, 5.206, 10.987], [10.025, 1.533, 5.815], [1.733, 0.724, 10.434], [7.061, 7.358, 15.302], [4.983, 4.623, 9.601], [3.613, 2.255, 6.17], [4.059, 7.138, 10.356], [7.317, 0.374, 10.214], [1.948, 9.244, 22.548], [8.954, 7.573, 23.679], [0.215, 5.136, 22.07], [0.212, 6.074, 20.139], [8.965, 2.229, 21.421], [3.778, 5.153, 18.218], [8.963, 4.147, 22.576], [7.272, 5.27, 18.017], [5.625, 7.695, 20.068], [7.204, 6.328, 23.807], [5.348, 6.707, 18.36], [7.193, 0.684, 21.23], [5.452, 1.18, 23.253], [7.397, 8.688, 20.152], [3.705, 0.851, 17.385], [5.416, 9.434, 18.659], [8.973, 1.283, 19.383], [3.074, 3.37, 17.654], [3.695, -0.155, 23.086], [7.196, -0.156, 23.097], [5.451, 7.581, 23.672], [3.477, 5.749, 20.13], [3.774, 0.666, 21.293], [0.414, 1.051, 17.477], [0.77, 8.554, 14.406], [3.706, 8.767, 24.389], [2.457, 3.06, 14.815], [8.954, 1.177, 23.269], [0.369, 0.107, 19.269], [3.768, 4.619, 14.647], [3.649, -0.005, 19.374], [3.715, 5.139, 22.069], [8.399, 3.314, 15.396], [1.953, 1.181, 23.251], [3.718, 3.208, 21.056], [1.943, 6.674, 21.872], [9.026, 1.945, 17.021], [1.996, 1.339, 19.613], [0.162, 0.699, 21.274], [5.412, 1.437, 19.483], [1.949, 2.265, 21.479], [5.465, 4.153, 22.566], [5.878, 8.348, 15.678], [0.194, -0.157, 23.096], [5.445, 6.673, 21.866], [3.704, 6.326, 23.81], [8.75, 9.639, 17.998], [0.2, 8.763, 24.397], [2.048, 9.406, 18.798], [7.193, 0.12, 19.189], [7.194, 8.766, 24.397], [2.41, 6.792, 18.034], [1.964, 4.151, 22.567], [0.205, 6.322, 23.816], [7.221, 3.236, 21.033], [7.219, 5.137, 22.068], [0.201, 3.239, 21.024], [10.114, 5.828, 15.259], [1.718, 3.118, 12.135], [5.453, 9.246, 22.537], [5.212, 2.277, 17.504], [0.072, 8.674, 20.064], [2.029, 1.96, 16.575], [9.076, 7.367, 20.016], [5.471, 2.255, 21.474], [1.95, 7.576, 23.677], [5.13, 3.098, 15.679], [7.291, 5.943, 20.075], [5.573, 4.118, 18.302], [8.957, 6.67, 21.871], [8.948, 9.24, 22.551], [1.918, 7.507, 19.876], [9.042, 0.82, 15.369], [4.442, 8.184, 17.056], [10.124, 3.964, 14.606], [2.559, 1.464, 13.066], [8.603, 7.028, 18.024], [2.652, 6.068, 13.815], [2.869, 8.591, 15.695], [0.29, 3.18, 16.332], [9.449, 9.881, 13.958], [8.006, 9.611, 12.517], [8.462, 8.24, 15.612], [7.11, 2.193, 12.316], [1.372, 6.974, 15.839], [3.758, 8.479, 20.315], [7.049, 7.087, 13.699], [6.646, 3.06, 14.208], [2.758, 7.433, 12.027], [7.0, 1.308, 17.414], [8.611, 3.606, 11.325], [3.873, 5.763, 16.235], [0.201, 8.213, 17.018]]}, "notes_on_the_results": {"known_limit": "Where our DFT code holds a lanthanide's 4f shell in the core, it uses pslibrary's PAW files with an added f projector. That projector was set by agreement with VASP, so a repeat in VASP isn't wholly independent. "}, "run_times": ["melt and quench of 2 cells with the learned potential PET-MAD, 64 runs (165 atoms): 2,279 to 7,648 s each on 4 vCPUs (AMD EPYC, Intel Xeon).", "r²SCAN relaxation in our DFT code, 127 runs (165 atoms): 363 to 1,879 s each on 16 vCPUs (AMD EPYC, Intel Xeon).", "HSE06 single point in our DFT code, 4 runs (165 atoms): 775 to 1,304 s each on 16 vCPUs (AMD EPYC, Intel Xeon)."]}